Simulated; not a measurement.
{"formula": "CsRbK4Bi2", "space_group": "P-6m2", "property": "effective masses", "method": {"name": "r²SCAN+rVV10 without spin–orbit coupling or phonons, as the bare bands' conductivity masses, averaged over each edge's carriers at 300 K", "program": "The DFT code and BoltzTraP2 26.3.1", "known_error": "Our tests don't cover masses that fail their checks, or that are from a gap under 0.1 eV."}, "notes": ["Carrier masses, by BoltzTraP2 on the DFT code's bands in r²SCAN+rVV10 without spin–orbit coupling, whose gap is 0.09 eV. They are averaged over the carriers in all of a band edge's valleys at 300 K, with one relaxation time. The figures in these notes are only a guide, and aren't given as values.", "The remaining notes are on the crystal's structure and ground state.", "Without spin–orbit coupling, the gap in r²SCAN+rVV10 of a compound of Pb, Bi or Po can be far wider than the real one, as it is in PbTe and Bi₂Te₃."], "caution": "Some of these results are doubtful; see the notes after them.", "structure": {"cell": {"a": 6.434, "c": 10.744}, "sites": [["Cs", "1a", 0, 0, 0], ["Rb", "1b", 0, 0, 0.5], ["K", "2h", "1/3", "2/3", 0.3306], ["K", "2i", "2/3", "1/3", 0.1684], ["Bi", "1c", "1/3", "2/3", 0], ["Bi", "1f", "2/3", "1/3", 0.5]], "relaxed_in": "r²SCAN+rVV10", "starting_structure": "a calculated one from the Open Quantum Materials Database"}, "values": {"electron_mass_mₑ": null, "hole_mass_mₑ": null}, "ground_state": {"method": "r²SCAN+rVV10", "program": "dft", "energy_above_hull_meV_per_atom": 71, "magnetic_order": "none"}, "notes_on_the_results": {"notes": ["Electrons, whose edge lies at Γ: 0.15 mₑ in the ab plane and 0.080 along c, with a harmonic mean of 0.12. Their density-of-states mass, with all bands and valleys, is 0.11 mₑ. At the edge's own wavevector, the next band lies 1.96 eV higher. Among the states within 0.1 eV of the edge, that vertical distance falls to about 1.86 eV.", "Holes, whose edge lies at H: 2.33 mₑ in the ab plane and 2.32 along c, with a harmonic mean of 2.33. Their density-of-states mass, with all bands and valleys, is 6.62 mₑ. At the edge's own wavevector, the next band lies 0.23 eV lower. Among the states within 0.1 eV of the edge, that vertical distance falls to about 0.18 eV.", "With a gap under 0.1 eV the masses are unsure, since a slight error in the levels could close it, or change a light mass greatly.", "The remaining notes are on the crystal's structure and ground state.", "Spin–orbit coupling takes the ground state's density of states at the Fermi level from 0.00 to 0.27 per eV per atom."]}, "run_times": {"this_property": ["r²SCAN+rVV10 single point with band energies, 2 runs (8 atoms, 144 k-points): 23 s (bands at 24 k-points) and 24 s (bands at 30 k-points) on 4 vCPUs (Intel Xeon).", "r²SCAN+rVV10 single point with band energies, 4 runs (8 atoms, 144 k-points): from 9 s (bands at 121 k-points) to 28 s (bands at 320 k-points) on 16 vCPUs (Intel Xeon), summing to 74 s.", "BoltzTraP2, band interpolation and Boltzmann transport (8 atoms, 6 bands, 262 irreducible k-points): 10 s on 4 vCPUs (Intel Xeon).", "Together these used 24 vCPU-minutes."]}}